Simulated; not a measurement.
{"formula": "La2YAg6", "space_group": "P6/mmm", "property": "optical response and colour of a metal", "method": {"name": "r²SCAN", "program": "dft", "known_error": "In our tests on 21 metals, its reflectance near 633 nm missed the measured one by 4 percentage points in the median, but by 19 to 28 in copper, TiN and AuAl₂, and in an earlier test by 38 in VN."}, "notes": ["The spectrum is that of independent particles, without local fields or spin–orbit coupling. The free electrons' damping isn't calculated, but taken as 0.1 eV. The transitions between bands are smeared by 0.1 eV, and their lifetimes, which would smooth peaks and dips, are left out.", "A reflectance is a flat surface's at normal incidence, and the colour is that of its mirror reflection in daylight. They and ε are means over polarisations. The film is free-standing and has that mean ε, and the sunlight is AM1.5G. The sphere is far smaller than the wavelength, and a value for a range is a mean over photon energy.", "r²SCAN puts the filled d bands of Ag too high, so any transitions from them begin too low, in a true metal by some tenths of an eV. r²SCAN misplaces the f levels of La, so the transitions from or to them are unreliable.", "The lowest plasmon is taken as the first energy at which ε₁ rises through zero with an ε₂ under 2, or under 5 if that zero is sharp. The strongest peak of energy loss can lie far higher. Over 8 eV ε₁ often grazes zero, so the plasmon can be many eV wide, and another zero could have counted. Its energy hasn't been tested against measurement."], "values": {"unscreened_plasma_energy_of_free_electrons_eV": 4.38, "least_unscreened_plasma_energy_over_polarisations_eV": 3.75, "polarisation_of_plasmon_and_onset": "across c", "lowest_plasmon_eV": 10.13, "interband_onset_eV": null, "reflectance_percent": {"450 nm": 49, "550 nm": 61, "633 nm": 70, "650 nm": 72}, "permittivity_at_633_nm": {"ε1": -10, "ε2": 8.9}, "interband_ε2": {"0.5 eV": 62, "0.75 eV": 48, "1 eV": 39, "1.25 eV": 33, "1.5 eV": 22, "2 eV": 8.4, "3 eV": 6.4, "5 eV": 5.8}, "plasmonic_quality_−ε1/ε2_at_633_nm": 1.1, "colour_CIELAB": {"L*": 83, "a*": 0, "b*": 12, "C*": 12}, "sunlight_absorbed_by_an_opaque_piece_percent": 32, "daylight_through_a_10_nm_film_percent": 41, "width_of_hyperbolic_range_eV": 0.0, "absorption_of_a_small_sphere_in_water_um2_per_um3": {"400 to 700 nm": 34, "700 to 1350 nm": 3.9}, "mean_interband_ε2_from_800_to_2500_nm": 40}, "structure": {"cell": {"a": 8.273, "c": 3.604}, "sites": [["La", "2c", "1/3", "2/3", 0], ["Y", "1a", 0, 0, 0], ["Ag", "6k", 0.3299, 0, 0.5]], "relaxed_in": "r²SCAN", "starting_structure": "a calculated one from the Alexandria database"}, "ground_state": {"method": "r²SCAN", "program": "dft", "energy_above_hull_meV_per_atom": 35, "magnetic_order": "none"}, "notes_on_the_results": {"notes": ["The free electrons' plasma energy is 4.38 eV (4.7 across c and 3.7 along c). The plasmon is given for light polarised across c, where the crystal conducts best. That polarisation's ε₁ first rises through zero at 4.07 eV, but with an ε₂ of 3.4 that is too damped to count as a plasmon. With such a loss a zero counts only if its width is under a fifth of its energy, and this one's width is 1.00 eV. The lowest zero that is sharp, or has little loss, is the plasmon at 10.13 eV.", "Up to 8 eV, the mean ε₂ of the transitions between bands has a local peak of 7.1 at 5.7 eV. For light polarised across c, the ε₂ of the transitions between bands is already over 1 at 0.3 eV, the lowest energy that is looked at, so no onset is given. A clear window, in which it stays under 1 just above the plasmon, is looked for only where the plasmon lies under 5 eV.", "At 633 nm, by axis, ε is −11 + 7.5i across c and −8.5 + 12i along c. Depending on the polarisation, it reflects 74% across c and 64% along c, a contrast of 10 points.", "Between 0.5 and 5 eV, a small sphere of it in water absorbs with its most prominent peak at 3.99 eV, where its cross-section for each volume is 76 μm² per μm³ and ε is −2.1 + 4.0i for the polarisation that absorbs most. The sphere's plasmon needs ε₁ near −3.5 and a small ε₂.", "From 4.88 eV to 5.73 eV, ε₁ is negative for one polarisation and positive for another, and that is the widest of several such stretches. But to count as hyperbolic it has to be larger in size than ε₂ in both, and no such range is 0.05 eV wide. Within that stretch it comes nearest at 5.44 eV, where ε is 1.6 + 6.7i across c and −0.62 + 4.9i along c."]}, "run_times": {"this_property": ["r²SCAN single point with independent-particle optics (9 atoms, 324 k-points, 165 bands, k·p interpolation between the k-points): 1.9 min on 4 vCPUs (AMD EPYC)."]}}